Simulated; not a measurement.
{"formula": "Nb4V2C3P3", "space_group": "C2/c", "property": "plasma frequency and Fermi velocity", "method": {"name": "r²SCAN", "program": "The DFT code and BoltzTraP2 26.3.1", "known_error": "In our tests on 28 metals, its plasma frequencies missed the measured ones by 13% in the median and were mostly too high, most of all in the magnets Fe and FeSn, at 1.7 and 2.6 times the measured."}, "notes": ["BoltzTraP2 interpolated the bands from 3944 irreducible k-points. The sums over the Fermi surface are at 300 K, without spin–orbit coupling. The plasma frequency is Drude's, unscreened. All electrons are taken to have one mean free path λ, which isn't calculated. Correlations that make electrons heavier are left out."], "structure": {"cell": {"a": 9.695, "b": 5.595, "c": 11.791, "beta": 105.86}, "sites": [["Nb", "8f", 0.1169, 0.0855, 0.1016], ["Nb", "8f", 0.2172, 0.082, 0.3985], ["V", "8f", 0.0498, 0.4186, 0.9066], ["C", "4c", 0.25, 0.25, 0], ["C", "8f", 0.0815, 0.256, 0.5], ["P", "4e", 0, 0.8939, 0.25], ["P", "8f", 0.1553, 0.4278, 0.2501]], "relaxed_in": "r²SCAN", "starting_structure": "a calculated one from the Open Quantum Materials Database"}, "values": {"plasma_frequency_eV": 3.51, "rms_fermi_velocity_1e5_m_per_s": 3.93, "resistivity_times_mean_free_path_1e-16_ohm_m2": 16.6, "lowest_plasma_frequency_eV": 3.42, "highest_plasma_frequency_eV": 3.64, "resistivity_times_mean_free_path_along_best_axis_1e-16_ohm_m2": 15.4, "resistivity_times_mean_free_path_along_worst_axis_1e-16_ohm_m2": 17.5}, "ground_state": {"method": "r²SCAN", "program": "dft", "energy_above_hull_meV_per_atom": 55, "magnetic_order": "none"}, "notes_on_the_results": {"notes": ["The plasma frequency is 3.64 eV along [10−1], 3.46 at 11° from [101] and 3.42 along b, with a root mean square of 3.51. On their own k-mesh, these sums have 0.39 states per eV and atom at the Fermi level.", "The resistivity times λ is 15.4 × 10⁻¹⁶ Ω m² at 17° from [10−1], 16.9 along b and 17.5 at 6° from [101], with a harmonic mean of 16.6."]}, "run_times": {"this_property": ["r²SCAN single point with band energies, 13 runs (24 atoms, 144 k-points): from 30 s (bands at 320 k-points) to 1.9 min (bands at 986 k-points) on 16 vCPUs, summing to 13 min.", "BoltzTraP2, band interpolation and Boltzmann transport, 4 runs (24 atoms, 9 bands): from 3 s (199 irreducible k-points) to 9 s (1,392 irreducible k-points) on 4 vCPUs (Intel Xeon), summing to 20 s.", "BoltzTraP2, band interpolation and Boltzmann transport (24 atoms, 9 bands, 3,944 irreducible k-points): 36 s on 32 vCPUs (Intel Xeon).", "Together these used 3.9 vCPU-hours."]}}